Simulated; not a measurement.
{"formula": "ZnTe", "space_group": "F-43m", "property": "point defect", "of": {"defect": "Li on Zn's site"}, "method": {"name": "HSE06 supercell at one k-point, with the atoms relaxed from where r²SCAN+rVV10 left them after a search in PBEsol, and corrected for its size, with r²SCAN+rVV10's changes of energy in a larger supercell of 128 atoms", "program": "VASP 6.6.1, with our DFT code for the band gap and the permittivities, and pydefect 0.10.1 for the correction", "known_error": "Only two deep acceptors' levels were checked, which were 0.06 and 0.13 eV deeper than measured; those tests had no larger supercell and no relaxation in the hybrid."}, "notes": ["Charges from +1 to −1 were calculated, in a supercell of 54 atoms whose images lie 12.9 Å apart. There, at one mean-value k-point, away from Γ, VASP relaxed six defect structures with PBEsol, and then, with r²SCAN+rVV10, the best at each charge that the defect held. A relaxation stops, often at its first step in the second functional, once it is predicted to gain under 4 meV more in the first or 8 meV in the second, and that gain is counted. One that runs out of steps may have up to 50 meV left. The size correction (after Kumagai and Oba) uses a static permittivity of 10.3.", "Only the nearest neighbours are listed, so longer bonds may be left out.", "A shallow level's depth isn't the hybrid's own, since the model takes its mass and permittivity from the study in r²SCAN.", "The remaining notes are on the crystal's structure and ground state.", "The gap in r²SCAN+rVV10 is typically 20 to 30% too narrow, by our tests.", "With spin–orbit coupling a gap in r²SCAN+rVV10 is usually too narrow, so it needn't be nearer the real one than the gap without."], "caution": "Some of these results are doubtful; see the notes after them.", "structure": {"cell": {"a": 6.082}, "sites": [["Zn", "4a", 0, 0, 0], ["Te", "4c", 0.25, 0.25, 0.25]], "relaxed_in": "r²SCAN+rVV10", "starting_structure": "a measured one from the Crystallography Open Database"}, "values": {"host_band_gap_eV": 2.32, "stable_charges": [0, -1], "transition_levels": [{"charges": "0/-1", "above_valence_band_eV": 0.07, "below_conduction_band_eV": 2.24, "kind": "shallow acceptor"}]}, "measured": ["Measured on ZnTe (F-43m): defect level above the valence band 0.0605 eV (for Li, acceptor).", "Measured on ZnTe (F-43m): defect level above the valence band 60.5 meV (for Li, acceptor).", "Measured on ZnTe (F-43m): defect level above the valence band 60.5 meV, or 0.0605 eV (for Li, acceptor)."], "ground_state": {"method": "r²SCAN+rVV10", "program": "our DFT code", "energy_above_hull_meV_per_atom": 0, "magnetic_order": "none"}, "notes_on_the_results": {"notes": ["VASP then relaxed the perfect cell and two of the defect's structures in HSE06, on the same lattice but without dispersion forces. The perfect cell's atoms hardly moved. The valence-band top is the perfect cell's highest level, moved by r²SCAN's step from its k-point to the true top, and the gap of 2.3 eV is HSE06's by our DFT code. These values leave out spin–orbit coupling, which narrows the ground state's gap by 0.28 eV.", "With r²SCAN+rVV10, VASP also relaxed the states that are stable or nearly so in a larger supercell, of 128 atoms whose images lie 17.2 Å apart, and corrected them likewise. That changed their energies by −0.01 eV at −1. HSE06 wasn't run in that cell, and its energies at those charges are given the same changes.", "As the Fermi level rises through the gap, the defect's charge goes from 0 to −1. (0/−1) is shallow: no deeper state of its hole was found, and a hydrogen-like model with a calculated band mass of 0.59 free-electron masses binds it by roughly 0.075 eV. No positive state was found to be stable in the gap.", "Counting from the valence-band top, the study from r²SCAN+rVV10's energies, in the same gap, has (0/−1) shallow, about 0.075 eV from the valence-band top by a hydrogen-like model.", "At a charge of −1, it has 4 Te at 2.62 Å, where Zn had 4 Te at 2.63 Å.", "In HSE06 some of the charge is in a band at a charge of 0, so that state is left out.", "The defect's own relaxation in HSE06 gained 0.00 eV at −1.", "These further numbers aren't settled. A state at a charge of 0 isn't counted, since some of the charge is in a band. If it is counted, then by HSE06's own states, at 0 and −1, (0/−1) lies 0.19 eV above the valence-band top. The energy of so spread a hole depends on the cell. At its one k-point, the perfect crystal's highest filled level lies 0.08 eV below the valence-band top, and the hole gains up to 0.09 eV by exchange with itself."]}, "run_times": {"this_property": ["Our DFT code, r²SCAN single point, 2 runs (2 atoms): 4 s (6×6×6 k-mesh) and 5 s (9×9×9 k-mesh) on 4 vCPUs (AMD EPYC).", "Our DFT code, r²SCAN single point with band energies, 3 runs (2 atoms): from 3 s (6×6×6 k-mesh, bands at 9 k-points) to 4 s (6×6×6 k-mesh, bands at 45 k-points) on 4 vCPUs (AMD EPYC), summing to 10 s.", "Our DFT code, HSE06 single point with band energies (2 atoms, 6×6×6 k-mesh, bands at 3 k-points): 14 s on 16 vCPUs (AMD EPYC).", "Our DFT code, r²SCAN DFPT Γ-point phonons, permittivity and Born charges with their ground state (2 atoms, 7×7×7 k-mesh, 7×7×7 k-mesh for the density and further k-points of its own for the field's response): 13 s on 4 vCPUs (AMD EPYC).", "pydefect, finite-size charge corrections, 7 runs: 2 to 3 s each on 4 vCPUs, summing to 18 s.", "Its runs, timed or not, include those on the perfect crystal, and the semilocal search for the defect's structures."]}}